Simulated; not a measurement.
{"formula": "CoGa2Al", "space_group": "Cmcm", "property": "surface energy and work function", "of": {"face": "(0 0 1)", "termination": "Ga, with CoAl at 1.69 Å beneath it as cut"}, "method": {"name": "r²SCAN on a slab", "program": "dft", "known_error": "In our r²SCAN tests on four faces of Fe and Ni, work functions were 0.25 to 1.0 eV too low, and Fe's mean surface energy matched measurement; other magnets' are untested."}, "notes": ["The slab was started in the crystal's magnetic order, and no other was tried at the face.", "The surface stress is rough: in our test on one face of a metal, it went from 0.8 to 1.9 N/m with the mesh and the thickness.", "The moments are sizes, for each element's outermost atoms, however deep those lie. Each is within a sphere whose radius is about 0.4 of its atom's shortest bond, so a change in that bond at the face changes the value by that alone.", "The slab is bare and stoichiometric. A learned potential (PET-OMat) chose its cut and starting positions, from which r²SCAN relaxed it. A reconstruction may have been missed, and no other thickness was tried.", "The remaining notes are on the crystal's structure and ground state.", "r²SCAN puts the magnetic metals Cr, Fe and Co too low in energy beside many of their compounds, so one that has been made can seem unstable, most of all where that element is among its competing phases.", "r²SCAN can give a metal moments that are too large, or that the real one lacks, and can choose the wrong order."], "structure": {"cell": {"a": 3.064, "b": 9.016, "c": 8.043}, "sites": [["Co", "4c", 0, 0.235, 0.25], ["Ga", "8f", 0, 0.3619, 0.5395], ["Al", "4c", 0, 0.9522, 0.25]], "relaxed_in": "r²SCAN", "starting_structure": "a calculated one from the Alexandria database", "slab": {"atoms": 16, "thickness_A": 16.1, "surface_cell": {"a": 3.06, "b": 4.76, "gamma": 71.2}}}, "values": {"surface_energy_J_per_m2": 1.41, "work_function_eV": 4.14, "tensile_surface_stress_averaged_over_directions_N_per_m": 1.9, "outer_atoms_move_out_from_slab_middle_A": {"Ga": -0.06}, "moment_within_spheres_of_topmost_atoms_μB": {"Co": 0.75}, "their_moment_within_spheres_in_the_crystal_μB": {"Co": 0.65}}, "ground_state": {"method": "r²SCAN", "program": "dft", "energy_above_hull_meV_per_atom": 87, "magnetic_order": "antiferromagnetic"}, "notes_on_the_results": {"notes": ["The cut breaks 29.0 Ga–Al (2.90 Å), 21.7 Ga–Ga (2.57 to 2.61 Å) and 14.5 Co–Ga (2.59 Å) bonds per nm², for the two new faces together."]}, "run_times": {"this_property": ["The learned potential PET-OMat, first guess at the structure, which DFT may not use (8 atoms): 9 s on 4 vCPUs (AMD EPYC).", "The learned potential PET-OMat, screening and relaxations of candidate slabs, 3 runs (at most 96 atoms): from 29 s (1 face) to 4.5 min (13 faces) on 16 vCPUs (AMD EPYC), summing to 5.7 min.", "r²SCAN relaxation in a fixed cell (32 atoms, 40 k-points, spin-polarised, cell with vacuum, 6 steps): 8 s on one H100 GPU.", "r²SCAN relaxation in a fixed cell (16 atoms, 144 k-points, spin-polarised, cell with vacuum, 4 steps): 64 s on 16 vCPUs (AMD EPYC).", "r²SCAN relaxation in a fixed cell (24 atoms, 60 k-points, spin-polarised, cell with vacuum, 6 steps): 5.9 min on 4 vCPUs (Intel Xeon 6975P-C).", "r²SCAN single point (32 atoms, 84 k-points, spin-polarised, cell with vacuum): 7 s on one H100 GPU.", "r²SCAN single point, 5 runs (spin-polarised): from 2.9 min (8 atoms, 2,916 k-points) to 11 min (24 atoms, 126 k-points, cell with vacuum) on 4 vCPUs (Intel Xeon), summing to 31 min.", "Together these used 4.2 vCPU-hours and 15 s of an H100.", "These runs were for 3 cuts of its faces together."]}}